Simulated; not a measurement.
{"formula": "Ni3AgSi6", "space_group": "R-3m", "property": "optical response and colour of a metal", "method": {"name": "r²SCAN", "program": "dft", "known_error": "In our tests on 21 metals, its reflectance near 633 nm missed the measured one by 4 percentage points in the median, but by 19 to 28 in copper, TiN and AuAl₂, and in an earlier test by 38 in VN."}, "notes": ["The spectrum is that of independent particles, without local fields or spin–orbit coupling. The free electrons' damping isn't calculated, but taken as 0.1 eV. The transitions between bands are smeared by 0.1 eV, and their lifetimes, which would smooth peaks and dips, are left out.", "A reflectance is a flat surface's at normal incidence, and the colour is that of its mirror reflection in daylight. They and ε are means over polarisations. The film is free-standing and has that mean ε, and the sunlight is AM1.5G. The sphere is far smaller than the wavelength, and a value for a range is a mean over photon energy. The dip is the lowest clear local minimum from 390 to 750 nm, and its place is only rough.", "The lowest plasmon is taken as the first energy at which ε₁ rises through zero with an ε₂ under 2, or under 5 if that zero is sharp. The strongest peak of energy loss can lie far higher. Over 8 eV ε₁ often grazes zero, so the plasmon can be many eV wide, and another zero could have counted. Its energy hasn't been tested against measurement."], "structure": {"cell": {"a": 3.758, "c": 33.864}, "sites": [["Ni", "3a", 0, 0, 0], ["Ni", "6c", 0, 0, 0.4238], ["Ag", "3b", 0, 0, 0.5], ["Si", "6c", 0, 0, 0.0695], ["Si", "6c", 0, 0, 0.2173], ["Si", "6c", 0, 0, 0.3569]], "relaxed_in": "r²SCAN", "starting_structure": "a guess, made by putting other elements into another crystal's structure, and relaxing or resizing it with learned potentials"}, "values": {"unscreened_plasma_energy_of_free_electrons_eV": 5.11, "least_unscreened_plasma_energy_over_polarisations_eV": 2.55, "polarisation_of_plasmon_and_onset": "across c", "lowest_plasmon_eV": 18.89, "interband_onset_eV": null, "reflectance_percent": {"450 nm": 46, "550 nm": 50, "633 nm": 49, "650 nm": 49}, "permittivity_at_633_nm": {"ε1": 5.4, "ε2": 19}, "dip_in_reflectance": {"wavelength_nm": 460, "reflectance_percent": 46}, "interband_ε2": {"0.5 eV": 18, "0.75 eV": 19, "1 eV": 16, "1.25 eV": 18, "1.5 eV": 20, "2 eV": 19, "3 eV": 16, "5 eV": 9.7}, "colour_CIELAB": {"L*": 76, "a*": -2, "b*": 3, "C*": 4}, "sunlight_absorbed_by_an_opaque_piece_percent": 45, "daylight_through_a_10_nm_film_percent": 23, "width_of_hyperbolic_range_eV": 0.0, "absorption_of_a_small_sphere_in_water_um2_per_um3": {"400 to 700 nm": 13, "700 to 1350 nm": 6.1}, "mean_interband_ε2_from_800_to_2500_nm": 18}, "ground_state": {"method": "r²SCAN", "program": "dft", "energy_above_hull_meV_per_atom": 29, "magnetic_order": "none"}, "notes_on_the_results": {"notes": ["The free electrons' plasma energy is 5.11 eV (6.0 across c and 2.5 along c). The plasmon is given for light polarised across c, where the crystal conducts best. That polarisation's ε₁ first rises through zero at 1.61 eV, but with an ε₂ of 16 that is too damped to count as a plasmon. The lowest zero that is sharp, or has little loss, is the plasmon at 18.89 eV.", "Up to 8 eV, the mean ε₂ of the transitions between bands has local peaks of 21 at 0.6 eV, 21 at 1.7 eV and 18 at 3.4 eV. For light polarised across c, the ε₂ of the transitions between bands is already over 1 at 0.3 eV, the lowest energy that is looked at, so no onset is given. A clear window, in which it stays under 1 just above the plasmon, is looked for only where the plasmon lies under 5 eV.", "At 633 nm, depending on the polarisation, it reflects 45% across c and 55% along c, a contrast of 9 points by the unrounded values.", "The absorption of a small sphere of it in water has no strong, clear peak between 0.5 and 5 eV, but rises to 50 μm² per μm³ by 5 eV. The sphere's plasmon needs ε₁ near −3.5 and a small ε₂.", "From 0.37 eV to 1.61 eV, ε₁ is negative for one polarisation and positive for another, and that is the widest of several such stretches. But to count as hyperbolic it has to be larger in size than ε₂ in both, and no such range is 0.05 eV wide. Within that stretch it comes nearest at 0.96 eV, where ε is −17 + 18i across c and 19 + 19i along c."]}, "run_times": {"this_property": ["r²SCAN single point with independent-particle optics (10 atoms, 432 k-points, 109 bands, k·p interpolation between the k-points): 76 s on 4 vCPUs (AMD EPYC)."]}}